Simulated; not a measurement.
{"formula": "Cs2SiOSe2", "space_group": "C2/m", "property": "electric field gradients and quadrupole couplings", "method": {"name": "r²SCAN+rVV10", "program": "dft", "known_error": "In our tests on 74 crystals, 83 quadrupole couplings of various elements lay typically 10% from the measured ones, and within 25% four times in five, though small ones can be far off."}, "notes": ["The gradients are for atoms at rest. Vzz is the tensor's principal value of largest size. A coupling is the size of eQVzz/h, for the isotope's tabulated quadrupole moment Q (Stone, IAEA, INDC(NDS)-0833, 2021). A site's number counts its element's sites in the structure's order.", "The remaining notes are on the crystal's structure and ground state.", "The gap in r²SCAN+rVV10 is typically 20 to 30% too narrow, by our tests."], "caution": "Some of these results are doubtful; see the notes after them.", "values": {"sites": {"Cs1": {"Vzz_1e21_V_per_m2": -7.76, "asymmetry": 0.69, "isotope": "133Cs", "quadrupole_coupling_size_MHz": 0.643, "highest_NQR_line_MHz": 0.131}, "Cs2": {"Vzz_1e21_V_per_m2": 7.61, "asymmetry": 0.69, "isotope": "133Cs", "quadrupole_coupling_size_MHz": 0.631, "highest_NQR_line_MHz": 0.129}, "Si": {"Vzz_1e21_V_per_m2": 2.97, "asymmetry": 0.3}, "O": {"Vzz_1e21_V_per_m2": 6.53, "asymmetry": 0.84, "Vzz_axis": "at 44° to its shortest bond (to Si)", "isotope": "17O", "quadrupole_coupling_size_MHz": 4.04, "highest_NQR_line_MHz": 1.1}, "Se1": {"Vzz_1e21_V_per_m2": 26.5, "asymmetry": 0.19}, "Se2": {"Vzz_1e21_V_per_m2": 26.9, "asymmetry": 0.15}}}, "structure": {"cell": {"a": 14.35, "b": 7.148, "c": 10.098, "beta": 130.94}, "sites": [["Cs", "4i", 0.0656, 0, 0.3138], ["Cs", "4i", 0.2862, 0, 0.1893], ["Si", "4i", 0.4037, 0, 0.8479], ["O", "4g", 0, 0.3332, 0], ["Se", "4i", 0.2197, 0, 0.7732], ["Se", "4i", 0.3989, 0, 0.6242]], "relaxed_in": "r²SCAN+rVV10", "starting_structure": "a calculated one from the Open Quantum Materials Database"}, "ground_state": {"method": "r²SCAN+rVV10", "program": "dft", "energy_above_hull_meV_per_atom": 70, "magnetic_order": "none"}, "notes_on_the_results": {"notes": ["By Löwdin's projections, O's p orbital along the axis of Vzz holds 1.57 electrons, and the two across it 1.76 each on average. These counts move charge from anions to cations, so they compare only between sites with like neighbours, and to about 0.03 electron. In our tests an imbalance of under 0.2 electron followed the gradient poorly.", "Where the asymmetry is near 1, Vzz's sign and axis say little."]}, "run_times": {"this_property": ["r²SCAN+rVV10 single point with electric field gradients (12 atoms, 108 k-points): 13 s on 16 vCPUs (Intel Xeon).", "r²SCAN+rVV10 single point (12 atoms, 108 k-points): 16 s on 16 vCPUs (Intel Xeon).", "Together these used 7.7 vCPU-minutes."]}}